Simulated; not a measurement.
{"material": "amorphous Al₆₈Y₂₅Si₇ oxide", "family": "silicate glasses and oxynitrides", "design": {"base": "Al", "second": "Si", "second_percent": 7, "third": "Y", "third_percent": 25, "fourth": null, "fourth_percent": 0, "nitrogen": 0}, "nominal_atomic_percent": {"Al": 26.82, "O": 60.55, "Si": 2.76, "Y": 9.86}, "method": "One cell of this glass, which learned potentials quenched from the melt and DFT then relaxed. One cell's values scatter about the glass's. Springs kept the hot anions from pairing. So fast a quench leaves more disorder than a real glass has, and the composition may really crystallise or unmix. VASP then calculated the cells in r²SCAN+rVV10 at one k-point, without spin. A cell counts as relaxed if no force is over 0.15 eV/Å. A learned potential proposes how the ions follow a strain or a field, and directions in which it slides are pinned. That can leave one cell's modulus a fifth too high. The moduli are Voigt's averages, an upper bound. Neighbours are counted within 1.32 times the cation's usual distance to its three nearest anions, and their means are over the cations. The mean bond length averages each kind of bond's median. The formation energy is from the elements' crystals and molecules, whose runs had their own cutoff and k-meshes, with no correction. The electrons' responses are plain r²SCAN's. The spectrum is of independent electrons on a finer mesh, with the empty bands raised by HSE06's shift. Tauc's line is fitted where α is 30,000 to 200,000 per cm, and no gap is given where it ends well below the cells' lowest transitions. The index is at 633 nm, from ε∞ in a finite field, with that spectrum's dispersion.", "check_against_measurements": {"summary": "Against measurements on dense films and bulk glasses of oxides and oxynitrides, this method's mean error, and its root-mean-square error in a change, were: density 1% low and 5% (45 cases); Young's modulus 18% low and 21% (29 cases); index 1% high and 3% (34 cases); dielectric constant κ 3% low and 37% (76 cases); Tauc gap 13% low and 23% (31 cases, and 1 with no value). Over amorphous materials of all sorts, they were 1% high and 2% for 50 bond lengths, and 1% high and 13% for 53 coordination numbers. No formation energy or thermal conductivity was compared.", "properties": {"density": {"bar": "met", "least_change_taken_as_resolved": "12%"}, "Young's modulus": {"bar": "missed, with an error in a change of 21% (23% among films), against a bar of 11% and 64% for predicting no change", "least_change_taken_as_resolved": "26%"}, "refractive index": {"bar": "missed, with an error in a change of 4.1% among films, against a bar of 3.5% and 19% for predicting no change", "least_change_taken_as_resolved": "7%"}, "dielectric constant κ": {"bar": "missed, with an error in a change of 37% (45% among films), against a bar of 15% and 90% for predicting no change", "least_change_taken_as_resolved": "45%"}, "Tauc gap": {"bar": "missed, with an error in a change of 23%, against a bar of 9% and 39% for predicting no change", "least_change_taken_as_resolved": "26%"}, "mean bond length": {"bar": "missed, with an error in a change of 2.7% among films, against a bar of 2% and 22% for predicting no change", "least_change_taken_as_resolved": "4%"}, "mean coordination number": {"bar": "missed, with an error in a change of 13% (15% among films), against a bar of 10% and 69% for predicting no change", "least_change_taken_as_resolved": "17%"}}}, "atoms_in_the_cell": {"Al": 26, "O": 60, "Si": 3, "Y": 10}, "density_g_per_cm3": 3.903, "youngs_modulus_gpa": 164.739, "mean_coordination": 5.308, "mean_bond_length_angstrom": 1.989, "formation_energy_ev_per_atom": -3.404, "static_dielectric_constant": 11.241, "refractive_index": 1.771, "tauc_gap_ev": 6.048, "bulk_modulus_gpa": 122.002, "shear_modulus_gpa": 64.606, "electronic_dielectric_constant": 3.083, "hse06_gap_between_levels_at_gamma_ev": 5.773, "failures": [], "structure_from_the_learned_potential": {"cubic_cell_side_angstrom": 10.398, "positions_angstrom": {"Al": [[8.642, 6.009, 9.872], [0.9, 2.486, 1.176], [5.499, 7.587, 2.029], [9.775, 0.624, 3.146], [6.852, 8.241, 6.773], [6.573, 4.706, 3.192], [0.603, 5.713, 1.764], [2.293, 7.671, 3.053], [2.882, 4.564, 2.939], [2.339, 5.592, 6.485], [8.088, 5.765, 5.564], [6.275, 0.053, 1.832], [7.175, 3.808, 8.123], [8.0, 3.022, 5.054], [2.018, 8.688, 7.84], [1.226, 9.919, 5.187], [1.188, 6.432, 8.84], [3.062, 6.868, 0.472], [7.596, 1.215, 9.643], [3.692, 0.432, 6.321], [10.095, 7.7, 7.107], [1.833, 1.482, 9.139], [2.367, 4.203, 9.918], [0.564, 5.953, 4.515], [4.642, 2.789, 4.133], [8.1, 9.049, 9.167]], "O": [[2.942, 7.444, 9.065], [4.772, 7.445, 0.438], [2.299, 6.597, 4.687], [6.742, 6.871, 5.705], [8.386, 7.737, 10.243], [9.604, 2.663, 5.845], [0.822, 1.706, 7.7], [6.575, 0.345, 3.508], [4.042, 5.902, 6.627], [2.647, 6.144, 2.133], [1.99, 9.249, 3.808], [2.219, 8.447, 1.267], [8.224, 4.774, 4.124], [9.346, 5.754, 1.09], [3.918, 5.029, 10.271], [4.73, 4.495, 2.805], [5.758, 7.919, 8.071], [3.098, 3.592, 4.473], [6.754, 8.796, 1.794], [4.742, 0.006, 0.94], [2.024, 4.865, 8.212], [2.238, 0.942, 5.506], [5.409, 3.631, 7.741], [3.341, 9.102, 6.575], [9.158, 0.082, 9.35], [9.596, 6.742, 5.6], [0.43, 8.128, 8.894], [0.595, 9.276, 6.702], [2.432, 3.532, 1.415], [8.457, 8.57, 7.435], [6.712, 10.103, 9.235], [1.426, 5.825, 0.114], [5.955, 2.204, 9.687], [0.904, 4.604, 3.207], [10.035, 0.171, 4.794], [8.275, 2.461, 8.513], [0.929, 4.696, 5.848], [7.95, 4.381, 6.656], [4.23, 8.03, 3.192], [0.321, 7.048, 2.997], [4.826, 1.229, 5.198], [2.367, 10.126, 8.879], [7.482, 1.216, 1.085], [4.318, 1.849, 2.67], [4.549, 0.937, 7.776], [7.012, 3.639, 1.793], [9.6, 9.691, 2.024], [3.393, 2.578, 9.312], [0.974, 3.09, 9.797], [8.61, 2.054, 3.369], [1.602, 0.95, 0.502], [0.898, 1.565, 2.808], [6.652, 6.405, 2.659], [9.821, 5.85, 8.531], [1.42, 7.019, 7.09], [7.434, 1.349, 5.846], [6.08, 9.448, 5.767], [9.548, 2.792, 1.1], [7.178, 5.189, 9.242], [6.274, 3.378, 4.474]], "Si": [[4.822, 2.331, 8.521], [8.186, 2.534, 1.861], [6.31, 0.501, 5.053]], "Y": [[1.093, 2.708, 4.727], [4.805, 3.186, 1.023], [9.416, 0.709, 6.961], [2.95, 0.178, 2.251], [4.979, 5.955, 8.603], [0.487, 9.471, 0.199], [10.302, 3.746, 7.742], [8.557, 7.613, 2.169], [4.588, 9.33, 9.421], [4.416, 7.568, 5.334]]}}, "structure_relaxed_by_dft": {"cubic_cell_side_angstrom": 10.388, "positions_angstrom": {"Al": [[8.637, 6.009, 9.857], [0.896, 2.476, 1.17], [5.494, 7.589, 2.028], [9.754, 0.618, 3.142], [6.851, 8.233, 6.767], [6.565, 4.707, 3.203], [0.611, 5.698, 1.756], [2.284, 7.658, 3.042], [2.868, 4.556, 2.951], [2.342, 5.585, 6.46], [8.084, 5.758, 5.559], [6.271, 0.06, 1.829], [7.165, 3.807, 8.117], [7.99, 3.019, 5.06], [2.016, 8.678, 7.824], [1.213, 9.905, 5.177], [1.198, 6.423, 8.821], [3.063, 6.844, 0.468], [7.598, 1.224, 9.638], [3.681, 0.43, 6.315], [10.083, 7.686, 7.104], [1.838, 1.474, 9.126], [2.369, 4.192, 9.906], [0.555, 5.945, 4.507], [4.635, 2.792, 4.143], [8.083, 9.046, 9.162]], "O": [[2.945, 7.424, 9.048], [4.771, 7.431, 0.438], [2.301, 6.573, 4.67], [6.738, 6.86, 5.706], [8.386, 7.734, 10.233], [9.594, 2.659, 5.851], [0.827, 1.702, 7.685], [6.562, 0.354, 3.506], [4.046, 5.905, 6.611], [2.643, 6.128, 2.129], [1.972, 9.233, 3.798], [2.21, 8.42, 1.254], [8.227, 4.764, 4.12], [9.349, 5.75, 1.079], [3.918, 5.028, 10.267], [4.718, 4.491, 2.824], [5.77, 7.912, 8.075], [3.087, 3.588, 4.489], [6.753, 8.793, 1.789], [4.736, 0.012, 0.94], [2.029, 4.855, 8.197], [2.233, 0.932, 5.483], [5.404, 3.626, 7.727], [3.34, 9.087, 6.566], [9.149, 0.086, 9.348], [9.588, 6.741, 5.589], [0.442, 8.12, 8.88], [0.592, 9.263, 6.692], [2.418, 3.528, 1.414], [8.452, 8.561, 7.436], [6.702, 10.108, 9.229], [1.431, 5.815, 0.106], [5.958, 2.214, 9.679], [0.898, 4.594, 3.205], [10.012, 0.167, 4.789], [8.273, 2.465, 8.507], [0.918, 4.694, 5.842], [7.938, 4.374, 6.648], [4.214, 8.038, 3.177], [0.33, 7.038, 2.988], [4.817, 1.235, 5.2], [2.372, 10.113, 8.864], [7.474, 1.226, 1.089], [4.31, 1.852, 2.676], [4.548, 0.933, 7.765], [7.002, 3.649, 1.8], [9.585, 9.673, 2.023], [3.39, 2.575, 9.303], [0.976, 3.082, 9.785], [8.603, 2.059, 3.375], [1.599, 0.94, 0.496], [0.889, 1.555, 2.799], [6.638, 6.408, 2.682], [9.81, 5.86, 8.507], [1.425, 7.009, 7.073], [7.428, 1.352, 5.848], [6.076, 9.435, 5.76], [9.54, 2.796, 1.099], [7.172, 5.189, 9.234], [6.268, 3.38, 4.478]], "Si": [[4.822, 2.326, 8.512], [8.176, 2.544, 1.865], [6.301, 0.506, 5.055]], "Y": [[1.076, 2.706, 4.721], [4.804, 3.192, 1.032], [9.405, 0.705, 6.958], [2.948, 0.183, 2.26], [4.975, 5.956, 8.591], [0.478, 9.453, 0.202], [10.294, 3.736, 7.737], [8.55, 7.605, 2.172], [4.58, 9.321, 9.417], [4.427, 7.559, 5.313]]}}, "run_times": ["melt and quench on the learned potential PET-MAD-S 1.6 (with VASP's single points, to correct its pressure), 6 runs (96 to 99 atoms): 5,171 to 6,108 s each on 4 vCPUs (AMD EPYC).", "r²SCAN+rVV10 relaxation in VASP, 6 runs (96 to 99 atoms): 289 to 418 s each on 16 vCPUs (AMD EPYC, Intel Xeon).", "r²SCAN response to a field in VASP, 4 runs (96 to 99 atoms): 794 to 1,139 s each on 16 vCPUs (AMD EPYC, Intel Xeon).", "r²SCAN+rVV10 force constants in VASP, 4 runs (96 to 99 atoms): 323 to 560 s each on 16 vCPUs (AMD EPYC, Intel Xeon).", "r²SCAN+rVV10 elastic constants in VASP, 6 runs (96 to 99 atoms): 677 to 1,140 s each on 16 vCPUs (AMD EPYC, Intel Xeon).", "HSE06 levels in VASP, 4 runs (96 to 99 atoms): 111 to 162 s each on 16 vCPUs (AMD EPYC, Intel Xeon).", "r²SCAN optical spectrum in VASP, 4 runs (96 to 99 atoms): 536 to 755 s each on 16 vCPUs (AMD EPYC, Intel Xeon)."]}